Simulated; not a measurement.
{"formula": "Na2ZnGe2Se6", "space_group": "I4/mcm", "property": "relaxed structure and ground state", "method": {"name": "r²SCAN+D4", "program": "dft", "in_general": "The crystal is relaxed with density functional theory in a plane-wave PAW code, using r²SCAN+D4, with spin. That is r²SCAN, a meta-GGA functional, with the D4 correction for dispersion forces. DFT starts from a learned potential's guess (PET-MAD or PET-OMat) where that lies near the starting structure, and from the starting structure too where the guess goes far. A few collinear magnetic orders are tried wherever a moment survives, and the relaxation keeps the starting symmetry unless such an order lowers it. All this is at 0 K, for perfectly ordered crystals, without zero-point energy, spin–orbit coupling or a Hubbard U. D4 adds an attraction between pairs of atoms, whose strength goes by their elements, their numbers of neighbours and their estimated charges, and a term for triples. For many elements the pairs' strength can change abruptly with the number of neighbours, which put steps of up to 40 meV per atom in the energies of their measured crystals as we scaled the cells. Such steps turned up with Be, Na, Mg, K, Ca, Cr, Mn, Fe, Co, Ni, Rb, Sr, Tc, Ru, Pd, In, Sn, Cs, Ba, Eu, Re, Os, Tl and Pb, though seldom with some of them. Smaller ones, of up to about 7 meV per atom, also turned up with some of the other elements, most often Mo and W."}, "notes": ["The dispersion term of r²SCAN+D4 can change abruptly with an atom's number of neighbours. As we scaled measured crystals' cells, this put steps of up to 18 meV per atom in the energies of some with Na. We didn't check this crystal or its elements' references for such a step. One could make its cell and energy wrong."], "values": {"volume_Å3_per_atom": 25.73, "density_g_per_cm3": 4.29, "formation_energy_eV_per_atom": -0.734, "band_gap_eV": 1.67, "least_direct_gap_eV": 1.79, "magnetic_order": "none"}, "structure": {"cell": {"a": 7.77, "c": 18.75}, "sites": [["Na", "8f", 0, 0, 0.1177], ["Zn", "4b", 0, 0.5, 0.25], ["Ge", "8g", 0, 0.5, 0.0855], ["Se", "8h", 0.1633, 0.6633, 0], ["Se", "16l", 0.1682, 0.6682, 0.338]], "relaxed_in": "r²SCAN+D4", "starting_structure": "a measured one from the Crystallography Open Database", "before_relaxation": {"space_group": "I4/mcm", "cell": {"a": 7.757, "c": 18.734}, "sites": [["Na", "8f", 0, 0, 0.1171], ["Zn", "4b", 0, 0.5, 0.25], ["Ge", "8g", 0, 0.5, 0.0853], ["Se", "8h", 0.1623, 0.6623, 0], ["Se", "16l", 0.1683, 0.6683, 0.3386]]}}, "measured": ["Measured at an unlisted temperature: a = 7.757 Å and c = 18.734 Å (Zhou et al., Dalton Transactions, 2016; COD 7038847). The relaxed volume is 0.4% larger. In the measured cell, the relaxed fractional coordinates put every atom within 0.02 Å of its measured place."], "notes_on_the_results": {"notes": ["Relaxed Na₂ZnGe₂Se₆: space group I4/mcm, 22 atoms in the primitive cell, 25.73 Å³ per atom, 4.29 g/cm³", "Neighbours: Na has 8 Se (4 at 3.01 and 4 at 3.65 Å). Zn has 4 Se at 2.48 Å [ZnSe₄ tetrahedron, angles 96 to 116°]. Ge has 4 Se (2 at 2.34 and 2 at 2.41 Å) [GeSe₄ tetrahedron, angles 96 to 114°]. Se1 has 2 Ge at 2.41 Å (84° apart) and 4 Na at 3.65 Å. Se2 has 1 Ge at 2.34 Å, 1 Zn at 2.48 Å (Ge–Se–Zn 80°) and 2 Na at 3.01 Å. The shortest Zn–Ge distance is 3.08 Å, Ge–Ge 3.21 Å and Na–Ge 3.93 Å.", "Formation energy: −0.734 eV per atom, from bcc Na (space group Im-3m), hcp Zn (space group P6_3/mmc), Ge (space group Fd-3m) and trigonal Se (space group P3_121).", "Magnetism: no moments survive from a start with parallel spins.", "Band gap (r²SCAN+D4): 1.67 eV, indirect, from a point near k = (0.22, 0.22, 0) to the zone-boundary point k = (0, 0, 1). The least direct gap is 1.79 eV, at the zone-boundary point k = (0, 0, 1). Here k is in the reciprocal axes of the conventional cell."]}, "run_times": {"this_calculation": ["r²SCAN+D4 single point, 2 runs (22 atoms): 24 s (75 k-points) and 25 s (16 k-points, spin-polarised) on 4 vCPUs (AMD EPYC).", "r²SCAN+D4 relaxation (22 atoms, 16 k-points, 7 steps): 34 s on 4 vCPUs (AMD EPYC).", "r²SCAN+D4 single point with band energies, 2 runs (22 atoms, 3×3×3 k-mesh): 11 s (bands at 17 k-points) and 13 s (bands at 41 k-points) on 16 vCPUs.", "Together these used 12 vCPU-minutes."]}}